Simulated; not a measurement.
{"formula": "ZnCr2Se4", "space_group": "Fd-3m", "property": "magnetic ground state among collinear orders", "method": {"name": "r²SCAN", "program": "dft", "known_error": "On insulators without a U in our tests, it told rightly whether a magnet has a net moment or is an antiferromagnet in 124 of 135, missed measured ordered moments by 0.4 μB on average, and gave an order to 9 of 22 that really have none."}, "notes": ["The moments are spins alone, and a site's is that within a sphere whose radius is about 0.4 of its atom's shortest bond."], "caution": "Some of these results are doubtful; see the notes after them.", "values": {"magnetic_order": "ferromagnetic", "kind_of_order_is_decided_in_this_method": true, "net_moment_μB_per_formula_unit": 6.0, "magnetisation_T": 0.48, "site_moments_μB": {"Cr": 2.92, "Se": -0.09}, "list_of_orders": [{"order": "parallel spins", "energy_meV_per_magnetic_atom": 0}, {"order": "spins opposed in 1/4 of the Cr–Cr pairs at 3.72 Å and half at 6.45 Å", "energy_meV_per_magnetic_atom": 10.0}, {"order": "spins opposed in 1/3 of the Cr–Cr pairs at 3.72 Å and 2/3 at 6.45 Å", "energy_meV_per_magnetic_atom": 12.3}, {"order": "spins opposed in 2/3 of the Cr–Cr pairs at 3.72 Å and 1/3 at 6.45 Å", "energy_meV_per_magnetic_atom": 33}]}, "measured": ["The measured magnetic order is antiferromagnetic, helical, k = (0, 0, 0.465), at 1.5 K, by neutron diffraction, on a powder (Zajdel et al., arXiv:1701.08227, 2017).", "The measured ordered moment of its Cr atoms is 3.04 μB, at 1.5 K, by neutron diffraction, on a powder (Zajdel et al., arXiv:1701.08227, 2017).", "A real order can be non-collinear, or repeat over a longer distance than any of the few arrangements that are calculated.", "An ordered moment that is measured by neutrons includes the orbital part, and in an antiferromagnet is lowered by zero-point fluctuations of the spins, while a calculated one is the spin within a sphere.", "Measured: ordered moment 3 μB (for Cr, 4.2 K).", "Measured: saturation moment per atom 0.82 μB (spinel, in a saturating field, 5 K, magnetometry).", "Measured: saturation moment per atom 0.8571 μB (spinel, 2 K, magnetisation)."], "structure": {"origin_choice": 2, "cell": {"a": 10.536}, "sites": [["Zn", "8a", 0.125, 0.125, 0.125], ["Cr", "16d", 0.5, 0.5, 0.5], ["Se", "32e", 0.2594, 0.2594, 0.2594]], "relaxed_in": "r²SCAN", "starting_structure": "a calculated one from the Materials Project"}, "ground_state": {"method": "r²SCAN", "program": "dft", "energy_above_hull_meV_per_atom": 0}, "notes_on_the_results": {"notes": ["By their coarse meshes of k-points, the list's energies can be several meV off.", "This is the lowest state found from six collinear starts. The list's distances and energies, per Cr, are from rougher runs with fewer k-points, on the structure relaxed from parallel spins. With the two compared states relaxed and with the full k-points, the best other state lies 9.0 meV per Cr higher. The list leaves out further states, from +42 up.", "Without a U, the gap in r²SCAN of a compound with moments on an open d shell can be several times too narrow."]}}